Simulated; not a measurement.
{"property": "capture of carriers at a defect's level", "host": "β-Si₃N₄", "formula": "Si3N4", "space_group": "P6_3/m", "defect": "Ti on a site of Si next to a vacancy of N", "symbol": "Ti_Si–v_N", "level": "(-1/-2)", "lies_on": "site 2 of N's 2 kinds (3 Si at a mean 1.74 Å in the crystal)", "method": "Every value is calculated by DFT, and not measured, in our plane-wave PAW DFT code. Each is under its method's name: the screened hybrid HSE06; DD-r²SCAN, which is r²SCAN with a share of 1/ε∞ = 0.248 of unscreened exact exchange; the middle-range hybrid HISS; or plain r²SCAN, whose gap is too narrow. The cell has 168 sites, on r²SCAN's lattice, with one mean-value k-point and smooth cutoffs centred on 480 eV (HSE06 and HISS) and 510 eV (DD-r²SCAN and r²SCAN). Each charge's start came from a search of many sites, shapes and spins in r²SCAN and HSE06, on an earlier build. HSE06 relaxed those starts. To find two states that a downhill path joins, one charge's structure is then given the other charge and relaxed. Each method relaxed both states at those spins, and followed each along the line through the minima, with closed shells kept unpolarised. Lower electronic states were searched for at both minima's structures, and not at the other points. The points take a looser SCF tolerance than the default, which moved a test's energy by under 0.2 meV. Where the carrier leaves its orbital on the defect, the difference of the two curves is extended as a straight line. Levels have Kumagai and Oba's correction (Phys. Rev. B 89, 195205), and count from that method's own band edges. The ions beyond the cell are added, as a second vibration that a point charge displaces, to the relaxation energies, Huang–Rhys factors, light, barriers and cross-sections. Cross-sections follow Alkauskas, Yan and Van de Walle (Phys. Rev. B 90, 075202), on each method's anharmonic curves. All take HSE06's electron–phonon coupling with the bands within 26 meV of the edge, uncorrected for the cell's charge, and a point charge's Sommerfeld factor at HSE06's harmonic mean mass. That analysis is by our own code. There is no spin–orbit coupling, dispersion term, vibrational entropy or narrowing of the gap by vibrations.", "lab_check": {"result": "This kind missed most of the marks that were set before it was compared with measurements. Only its levels passed. The figures are HSE06's, mostly for Si, Ge and GaN, and no gate oxide or silicon nitride was checked.", "levels": "Passed in HSE06 and DD-r²SCAN, and missed in the other two. 55 of 57 were found, and missed by 0.13 eV on average (10% of the gap), and by up to 0.67. DD-r²SCAN's missed by 0.13, HISS's by 0.18 and r²SCAN's by 0.28. Differences within a host missed by 0.14 eV, which is 90% of their mean size, though those over 0.2 eV had the right sign in 93% of pairs. The only three in oxides (Ga₂O₃ and ZnO) were all about 0.4 eV too shallow (34 to 71% of their depth). HSE06's gaps of GaN and AlN are 8% too narrow, and the other hybrids' 5 to 16% too wide. Oxides' gaps may be further off.", "relaxation_energies": "Missed. 20 were too large by 0.17 eV on average (53% of the measured mean), as an offset and not a factor, and the other hybrids' were larger still. In GaN about 0.07 eV of that comes from how the measured ones are defined. Changes within a host were good to 28%, and those over 0.1 eV had the right sign in 96% of pairs. Ten phonon energies were 37% too low, largely as they leave out the ions beyond the cell.", "light": "Missed. All 16 energies were too low, by 0.45 eV on average (17%; DD-r²SCAN's missed by 12% and HISS's by 11%) and by up to 1.3 in ZnO, though changes over 0.2 eV within a host all had the right sign. Ten widths in GaN were within 11% on average, but their order was unreliable.", "cross_sections": "Missed badly. 30 of 44 got a value. The 16 that release under three times their relaxation energy were off by a median factor of 10, and by up to 10⁵. The other 14 were off by a median factor of about 6,000, and by up to 10¹⁰ or more, nearly all too low, as were all 7 at attractive centres.", "barriers": "Missed. The cross-sections' own had a value for only 11, which missed by 0.02 eV on average, or as much as their size. Of the 16 classical barriers on the curves, 8 were under 0.1 eV, and the rest were 0.12 to 2.3 eV. So a high barrier or a small cross-section here doesn't show that the real capture is slow."}, "known_error": "A random sample, of 69 levels of 25 defects, was repeated in HSE06 in a cell about twice as large, at one k-point. In gaps over 2 eV the levels moved by 0.3% of the gap on average, the relaxation energies by 1.5% of their mean and the barriers by 5% of theirs. In narrower gaps those were 1.3%, 7% and 27%, the last mostly in a few cases. Cross-sections typically moved under twofold, but at worst by over 10⁵ (in Ge). By the later, fuller set of those repeats, about one in nine distances between the minima, and one in seven Huang–Rhys factors, moved by 10% or more. Searching 26 crossings in all coordinates changed their barriers by about 20% of their mean, and lowered 5 by over 0.1 eV. In a small cell, VASP's HSE06 repeated 172 sums of the two relaxation energies to 0.3% of their mean in the wider gaps, and to 0.5% in the narrower. In one more it ended in another electronic state, and was 55% higher. A barrier that rests on an extended curve is rough. Searching 61 defects again, with three times the random moves, found a lower state at 7 of their 183 stable charges (4%).", "definitions": "Q is the mass-weighted distance along the straight line from the higher charge's minimum (x = 0) to the lower's (x = 1). A charge's relaxation energy is its energy at the other's structure above its own minimum. Its phonon energy is from the cell's curvature along Q about that minimum, and its Huang–Rhys factor counts the phonons in its relaxation. A barrier on the curves is the least classical energy at which the two states meet, with the carrier at its band's edge. Tunnelling or a crossing off the line can make a real activation energy far lower, and a repulsive centre's field adds to it. Marcus's is (released − λ)²/4λ, for the mean relaxation energy λ, where the two are within twofold. A capture is inverted if it releases more than the final charge's relaxation energy. Light's energies are vertical ones, between the level and that band's edge. They're given where they lie in the gap and both charges keep the carrier on the defect, and don't show that it glows. A width is at half height, for a Gaussian. It takes one vibration along the line for all those in the cell, and so is narrower than they would give wherever soft and stiff ones both take part. A cross-section is for direct capture by many phonons alone, into one final structure, and is the coefficient over √(3kT/m), with the density-of-states mass. It leaves out capture through excited or hydrogen-like states, other vibrations, Auger capture and light, so a real one can be far larger. The carrier is taken to be in its band, though many oxides trap holes by themselves. A host's atom between the sites, with an empty site beside it, has sometimes just swung aside by about 1 Å, with its bonds whole. A small v is a vacancy.", "notes_with_values_in_HSE06_unless_they_name_another_method": ["Some of these results are doubtful; see the notes after them."], "band_gap_eV": {"HSE06": 5.77, "DD-r²SCAN": 6.95, "HISS": 6.62, "r²SCAN": 4.99}, "level_above_valence_band_eV": {"HSE06": 3.76, "DD-r²SCAN": 4.24, "HISS": 4.12, "r²SCAN": 3.24}, "distance_between_the_minima_u½Å": {"HSE06": 0.93, "DD-r²SCAN": 0.94, "HISS": 0.91, "r²SCAN": 0.96}, "longest_move_of_an_atom_Å": {"HSE06": 0.09, "DD-r²SCAN": 0.09, "HISS": 0.08, "r²SCAN": 0.09}, "part_of_each_relaxation_energy_from_ions_beyond_the_cell_eV": 0.21, "states": [{"charge": -1, "net_spin_μB": 0, "structure_in_HSE06": "One Ti lies 0.35 Å from a 4-fold site of Si, with 3 N at 1.90 to 1.97 Å. A 3-fold site of N is empty, 1.38 Å from the Ti.", "relaxation_energy_eV": {"HSE06": 0.61, "DD-r²SCAN": 0.64, "HISS": 0.64, "r²SCAN": 0.61}, "phonon_energy_meV": {"HSE06": 64, "DD-r²SCAN": 65, "HISS": 67, "r²SCAN": 61}, "Huang_Rhys_factor": {"HSE06": 8.0, "DD-r²SCAN": 8.2, "HISS": 8.0, "r²SCAN": 8.1}}, {"charge": -2, "net_spin_μB": 1, "structure_in_HSE06": "One Ti lies 0.39 Å from a 4-fold site of Si, with 3 N at 2.01 to 2.02 Å and 2 Si at 2.57 Å. A 3-fold site of N is empty, 1.35 Å from the Ti.", "relaxation_energy_eV": {"HSE06": 0.6, "DD-r²SCAN": 0.63, "HISS": 0.63, "r²SCAN": 0.59}, "phonon_energy_meV": {"HSE06": 61, "DD-r²SCAN": 63, "HISS": 64, "r²SCAN": 59}, "Huang_Rhys_factor": {"HSE06": 8.0, "DD-r²SCAN": 8.3, "HISS": 8.1, "r²SCAN": 8.1}}], "electron_capture": {"reaction": "Ti_Si–v_N(-1) + e⁻ → Ti_Si–v_N(-2)", "centre": "repulsive", "energy_released_eV": {"HSE06": 2.01, "DD-r²SCAN": 2.71, "HISS": 2.51, "r²SCAN": 1.75}, "Marcus's_barrier_eV": {"HSE06": 0.81, "DD-r²SCAN": 1.71, "HISS": 1.38, "r²SCAN": 0.55}, "emitted_light_eV": {"HSE06": 1.41, "DD-r²SCAN": 2.08, "HISS": 1.88, "r²SCAN": 1.15}, "its_width_at_0_K_eV": {"HSE06": 0.53, "DD-r²SCAN": 0.54, "HISS": 0.55, "r²SCAN": 0.52}, "absorbed_light_that_frees_the_carrier_eV": {"HSE06": 2.62, "DD-r²SCAN": 3.35, "HISS": 3.14, "r²SCAN": 2.35}, "doubts_on_the_cross_section": "In HSE06 the capture releases over three times its relaxation energy, where one vibration gives far too little, and other routes usually take over.", "direct_multiphonon_cross_section_at_300_K_cm²": {"HSE06": 1.1e-22, "DD-r²SCAN": "under 1e-24", "HISS": "under 1e-24", "r²SCAN": 2.1e-21}, "in_HSE06": {"coupling_eV_per_u½Å": 0.033, "coupling_taken_at": "Ti_Si–v_N(-2)", "Sommerfeld_factor_at_300_K": 0.0019, "coefficient_at_300_K_cm³_per_s": 1.5e-15, "cross_section_cm²": {"150 K": 1e-23, "450 K": 5.2e-22}, "its_activation_energy_near_300_K_eV": 0.09}}, "hole_capture": {"reaction": "Ti_Si–v_N(-2) + h⁺ → Ti_Si–v_N(-1)", "centre": "attractive", "energy_released_eV": {"HSE06": 3.76, "DD-r²SCAN": 4.24, "HISS": 4.12, "r²SCAN": 3.24}, "barrier_on_the_curves_eV": {"HSE06": "over 2.5", "DD-r²SCAN": "over 2.5", "HISS": "over 2.5", "r²SCAN": "over 2.5"}, "Marcus's_barrier_eV": {"HSE06": "over 2.5", "DD-r²SCAN": "over 2.5", "HISS": "over 2.5", "r²SCAN": "over 2.5"}, "emitted_light_eV": {"HSE06": 3.14, "DD-r²SCAN": 3.6, "HISS": 3.48, "r²SCAN": 2.64}, "its_width_at_0_K_eV": {"HSE06": 0.54, "DD-r²SCAN": 0.55, "HISS": 0.55, "r²SCAN": 0.53}, "absorbed_light_that_frees_the_carrier_eV": {"HSE06": 4.36, "DD-r²SCAN": 4.87, "HISS": 4.75, "r²SCAN": 3.84}, "doubts_on_the_cross_section": "In HSE06 the capture releases over three times its relaxation energy, where one vibration gives far too little, and other routes usually take over. An attractive centre often captures much faster through its hydrogen-like states.", "direct_multiphonon_cross_section_at_300_K_cm²": {"HSE06": "under 1e-24", "DD-r²SCAN": "under 1e-24", "HISS": "under 1e-24", "r²SCAN": "under 1e-24"}, "in_HSE06": {"coupling_eV_per_u½Å": 0.0002, "coupling_taken_at": "Ti_Si–v_N(-1)", "Sommerfeld_factor_at_300_K": 41.0}}, "agreement_between_methods": {"the_level_lies": {"in the gap's upper half": "HSE06, DD-r²SCAN, HISS and r²SCAN"}, "the_lower_barrier_on_the_curves_is": {"the electron's": "HSE06, DD-r²SCAN, HISS and r²SCAN"}, "the_electron's_capture_is": {"inverted": "HSE06, DD-r²SCAN, HISS and r²SCAN"}, "the_hole's_capture_is": {"inverted": "HSE06, DD-r²SCAN, HISS and r²SCAN"}, "range_of_λ_among_the_hybrids_as_percent_of_its_mean": 4}, "atoms_in_HSE06": {"orbital_that_takes_the_carrier": "By Löwdin's projections at x = 0.5 and one k-point, which can make like atoms differ, it has 83% on Ti1 (mostly d), and 0% on the half of the atoms that is furthest from the defect.", "bonds_and_near_distances_that_change_most_Å_from_-1_to_-2": ["N1–Ti1 1.904 → 2.005", "Si2–Ti1 2.630 → 2.570", "Si1–Ti1 2.631 → 2.571", "Si1–Si2 2.940 → 2.892", "N2–Ti1 1.973 → 2.015", "N3–Ti1 1.974 → 2.015", "Si4–N1 1.714 → 1.678", "Si3–N1 1.706 → 1.672", "Si3–N4 1.720 → 1.750"], "shortest_distances_between_a_vacancy's_neighbours_Å": ["Si–Ti 2.63 → 2.57 (3.05 in the perfect crystal)", "Si–Ti 2.63 → 2.57 (3.05 in the perfect crystal)", "Si–Si 2.94 → 2.89 (2.91 in the perfect crystal)"], "columns": "atom | place at x = 0, in Å from the defect's middle | move to x = 1, in Å | moments at x = 0 and 1, in μB | Bader charges likewise", "nearest_atoms": ["Ti1 | -0.06 0.69 0.00 | -0.08 -0.04 0.00 | 0.00 0.78 | 1.88 1.67", "Si1 | 0.10 -1.49 -1.47 | 0.00 0.02 0.02 | 0.00 0.03 | 1.99 1.86", "Si2 | 0.10 -1.49 1.47 | 0.00 0.02 -0.02 | 0.00 0.03 | 1.99 1.86", "N1 | 1.56 1.69 0.00 | 0.01 0.02 0.00 | 0.00 0.02 | -2.15 -2.26", "N2 | -1.02 1.41 1.57 | 0.00 0.05 0.05 | 0.00 0.01 | -2.21 -2.27", "N3 | -1.02 1.41 -1.57 | 0.00 0.05 -0.05 | 0.00 0.01 | -2.21 -2.27", "Si3 | 2.93 0.67 0.00 | -0.05 0.01 0.00 | 0.00 0.03 | 3.19 3.18", "Si4 | 1.69 3.40 0.01 | 0.00 -0.01 0.00 | 0.00 0.01 | 3.19 3.19", "N4 | 4.32 1.68 0.00 | 0.00 -0.01 0.00 | 0.00 0.00 | -2.40 -2.40"]}, "curves_in_HSE06": {"columns": "x | Q in u½Å | the cell's energy in eV above its own minimum, of Ti_Si–v_N(-1) | of Ti_Si–v_N(-2). Brackets mark a point that the curve leaves out, as one charge's electrons are changing their state there or before it, and a dash one that wasn't obtained.", "points": ["-2.39 | -2.22 | 2.611 | 4.721", "-1.77 | -1.65 | 1.409 | 3.131", "-1.18 | -1.10 | 0.608 | 1.912", "-0.58 | -0.54 | 0.145 | 0.997", "0.00 | 0.00 | 0.000 | 0.395", "0.25 | 0.23 | 0.026 | 0.222", "0.50 | 0.46 | 0.103 | 0.098", "0.75 | 0.70 | 0.231 | 0.024", "1.00 | 0.93 | 0.406 | 0.000", "1.60 | 1.49 | 1.017 | 0.138", "2.25 | 2.09 | 1.974 | 0.595", "2.93 | 2.72 | 3.260 | 1.394", "3.65 | 3.39 | 4.933 | 2.592"]}, "host_crystal": {"primitive_cell_Å": ["0.0000 0.0000 -2.9061", "3.8027 -6.5865 0.0000", "-7.6055 0.0000 0.0000"], "supercell_matrix": [[0, 2, 1], [0, 1, -1], [-4, -1, 0]], "nearest_image_Å": 13.2, "means_over_directions_in_r²SCAN": {"optical_permittivity": 4.02, "static_permittivity": 7.75, "mean_longitudinal_optical_phonon_meV": 130}, "masses_of_one_band_and_valley_in_HSE06": {"electron": {"density_of_states": 0.71, "harmonic_mean": 0.47}, "hole": {"density_of_states": 1.0, "harmonic_mean": 0.96}}}, "notes_on_the_results": {"notes_with_values_in_HSE06_unless_they_name_another_method": ["This Ti_Si–v_N(-1) lies 0.15 eV above the lowest that was found at that charge, which lies on site 1 of N's 2 kinds (3 Si at a mean 1.73 Å in the crystal). The level between the two charges' lowest states, which needs a change of site, is at 3.91 eV from the valence band's edge."]}, "run_times": ["HSE06 relaxation and search for lower electronic states in our DFT code, 4 runs (167 atoms): 23 to 29 s each on one H100.", "HSE06 in our DFT code: both charges' relaxations, the points of both curves, and the searches for lower electronic states (167 atoms): 145 s on one H100.", "HSE06 relaxation of the perfect supercell, and band edges in the primitive cell, in our DFT code (168 atoms): 27 s on one H200.", "HSE06 electron–phonon couplings with the band edges in our DFT code (167 atoms): 109 s on one H100.", "DD-r²SCAN in our DFT code: both charges' relaxations, the points of both curves, and the searches for lower electronic states (167 atoms): 186 s on one H100.", "DD-r²SCAN relaxation of the perfect supercell, and band edges in the primitive cell, in our DFT code (168 atoms): 17 s on one H200.", "HISS in our DFT code: both charges' relaxations, the points of both curves, and the searches for lower electronic states (167 atoms): 253 s on one H100.", "HISS relaxation of the perfect supercell, and band edges in the primitive cell, in our DFT code (168 atoms): 37 s on one H200.", "r²SCAN in our DFT code: both charges' relaxations, the points of both curves, and the searches for lower electronic states (167 atoms): 495 s on 32 vCPUs (Intel Xeon 6975P-C).", "r²SCAN relaxation of the perfect supercell, and band edges in the primitive cell, in our DFT code (168 atoms): 12 s on 32 vCPUs (AMD EPYC)."]}